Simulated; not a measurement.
{"material": "amorphous La₂O₃", "defect": "interstitial Pt", "method": "These results are calculated by density functional theory, in the hybrid HSE06 unless a key names another functional. The film is modelled by 6 periodic cells, with no surface, which were chosen from 9 for a low energy and a wide gap. First the learned potential PET-MAD-S 1.6 quenched them from the melt at about 400 K/ps, with springs to keep hot anions from pairing. r²SCAN then aged each by keeping whichever of over 100 local disturbances lowered it, and r²SCAN+rVV10 relaxed it to zero stress. Plain r²SCAN then relaxed its atoms once more. Each site is a random hollow of a cell. The film only relaxes about the defect, and isn't melted or annealed with it, so an impurity that was there during growth may be bonded otherwise. The search can move the defect by a bond or more, and to another place at each charge. Our plane-wave PAW DFT code relaxed each charge at fixed volume and spin, first in r²SCAN (500 eV) from distorted starts and from the neighbouring charges' structures, and then in HSE06 (450 eV) from the best of those, at Γ. Spin–orbit coupling and zero-point motion are left out. Charged cells have Kumagai and Oba's correction, and vertical levels that of Gake et al., both in our own code, with the film's dielectric constants from perturbation theory in r²SCAN, at Γ in one to three of its cells.", "known_error": "In our tests, mostly on vacancies, H and main-group guests in oxides and nitrides, a site's thermodynamic level in HSE06 moved by 0.05 eV in VASP at the same structures (root mean square), by 0.2 in a cell four times as large, and by 0.2 with 60% more starts, which moved a mean of six sites by 0.1. Most hardly moved, and a few by 1 eV or more. Those starts moved HSE06's vertical levels by 0.4 eV, and formation energies in both HSE06 and r²SCAN by 0.2, apart from two sites in Si₃N₄. Where we compared them, HSE06's gaps of such cells lay from about 1.5 eV under measured ones (SiO₂ and AlN) to about 1 over (Nb₂O₅), so whether a level near an edge is in a real film's gap isn't settled.", "check_against_measurements": "In HSE06, eleven vertical levels in amorphous oxides were 0.9 eV from measured absorption, photoemission and detrapping energies (root mean square), which misses our bar of 0.6, though an absorption also has the attraction that these leave out. The error in a change was 1.2 eV, against 2.1 for predicting none. HSE06's thermodynamic levels in two silicate glasses failed against redox potentials in melts: under 80% of pairs were in order, and changes were worse than predicting none. A melt compensates each charge and these cells don't, and the errors follow the defect's charge, by about 1 eV for each unit.", "definitions": "A level is the Fermi level at which two relaxed charges are equal in energy, whatever barrier lies between them. A vertical level keeps the atoms of its first charge, and has no attraction between electron and hole. Each method's edges are its own highest filled and lowest empty levels of the same cell with nothing added. They can be tail states, and they and the film's own traps can lie on the miscoordinated atoms that a fast quench leaves. U is the level at which a charge gains an electron less that at which it loses one. It is given only at sites where every carrier is on or beside the defect, and the spin on the Pt changes in both steps with no bond between anions made or broken, so its mean needn't be the difference of the mean levels. A carrier counts as spread if under about half of it lies in a sphere of 15 atoms' volume. So small a cell can't hold a shallow, hydrogen-like state. A state with no unpaired electron is spin-restricted. Each method has its own state of each charge, which is the lowest that it found, except that one with a spread carrier has to be 0.7 eV lower to count, and one with a carrier trapped elsewhere 0.5 eV. Charges that weren't tried can be lower, as the film itself can trap further carriers. A bond is any contact within 0.45 Å of the covalent radii's sum that no third atom bridges at over 80°. Formation energies have the Fermi level at the method's own valence edge, and exchange atoms with fcc Pt. They leave out what the glass itself gained, where undoing the defect shows a gain. If the Pt held all the change, its formal valence would be the charge. An atom's spin or share is that in its Voronoi cell.", "charges_tried": ["+4", "+3", "+2", "+1", "0", "−1"], "site": "1 of 6", "place_angstrom": [7.5, 7.42, 3.44], "the_host_cells_atoms_by_number_of_bonds_in_r2scan": {"La": {"5": 2, "6": 22, "7": 17, "8": 1}, "O": {"3": 2, "4": 44, "5": 15, "6": 2}}, "structure_before_relaxing_made_from_the_r2scan_host": {"lattice_angstrom": [[12.027, 0.23, 0.23], [0.225, 12.414, -0.317], [0.245, -0.328, 12.133]], "positions_angstrom": {"La1": [8.21, 11.82, 6.51], "La2": [6.06, 0.1, 10.28], "La3": [2.31, 11.12, 9.7], "La4": [4.23, 10.18, 3.52], "La5": [5.82, 3.58, 11.82], "La6": [10.24, 11.91, 10.28], "La7": [8.06, 4.83, 2.61], "La8": [2.68, 5.59, 10.48], "La9": [1.64, 2.22, 10.28], "La10": [10.46, 7.85, 5.32], "La11": [8.44, 8.94, 8.68], "La12": [3.69, 0.41, 1.14], "La13": [8.68, 6.9, 11.78], "La14": [6.08, 7.59, 5.55], "La15": [1.89, 1.33, 4.78], "La16": [4.69, 2.47, 7.89], "La17": [1.86, 6.72, 3.96], "La18": [10.92, 2.04, 8.06], "La19": [7.89, 3.05, 5.91], "La20": [10.48, 9.98, 0.78], "La21": [12.02, 8.44, 9.94], "La22": [5.65, 0.74, 4.33], "La23": [10.21, 0.74, 4.25], "La24": [6.44, 10.21, 0.36], "La25": [6.69, 5.4, 8.74], "La26": [4.8, 11.11, 6.89], "La27": [12.77, 10.44, 3.64], "La28": [10.15, 3.08, 11.61], "La29": [5.02, 7.0, 1.94], "La30": [11.16, 4.2, 4.68], "La31": [8.05, 9.98, 3.64], "La32": [2.45, 8.18, 7.1], "La33": [12.13, 0.87, 1.32], "La34": [2.09, 3.74, 1.67], "La35": [11.43, 6.48, 1.63], "La36": [10.75, 5.68, 8.29], "La37": [7.64, 1.15, 1.41], "La38": [1.79, 4.49, 6.97], "La39": [4.96, 8.41, 9.93], "La40": [-0.36, 10.62, 6.63], "La41": [4.68, 4.27, 4.52], "La42": [2.13, 8.89, 0.52], "O43": [6.67, 15.31, 3.55], "O44": [10.18, 0.83, 12.66], "O45": [6.18, 3.08, 9.66], "O46": [8.02, 11.68, 11.45], "O47": [12.71, 5.19, 3.24], "O48": [3.74, 9.72, 8.36], "O49": [10.08, 10.51, 5.04], "O50": [8.19, 8.41, 5.53], "O51": [3.61, -0.27, 5.23], "O52": [4.93, 5.98, 10.16], "O53": [11.24, 11.61, 2.31], "O54": [4.13, 9.05, 5.65], "O55": [0.99, 9.72, 8.24], "O56": [7.79, 3.27, 0.75], "O57": [0.81, 8.76, 5.38], "O58": [8.37, 9.17, 1.33], "O59": [9.26, 3.05, 3.93], "O60": [9.66, 4.15, 6.99], "O61": [2.84, 3.67, 8.86], "O62": [6.36, 1.2, 6.61], "O63": [0.34, 0.31, 9.21], "O64": [3.15, 6.08, 5.79], "O65": [12.26, -0.14, 5.5], "O66": [0.18, 1.83, 3.12], "O67": [6.65, 5.93, 0.74], "O68": [6.82, 10.91, 8.23], "O69": [5.76, 1.3, 12.34], "O70": [12.46, 2.97, 6.36], "O71": [11.65, 3.73, 9.54], "O72": [9.92, 6.11, 3.69], "O73": [10.47, 8.05, 7.76], "O74": [12.19, 3.25, 0.33], "O75": [6.25, 5.93, 3.83], "O76": [5.4, -0.7, 2.39], "O77": [9.75, 11.13, 8.1], "O78": [3.37, 2.08, 2.91], "O79": [2.57, 8.07, 10.4], "O80": [2.37, 11.26, 1.96], "O81": [3.37, 2.91, 5.96], "O82": [1.17, 6.3, 8.57], "O83": [11.95, 6.03, 6.03], "O84": [6.0, 8.74, 3.21], "O85": [3.52, 5.35, 2.78], "O86": [7.18, 8.46, 10.69], "O87": [1.92, 6.2, 12.65], "O88": [3.96, 0.41, 8.9], "O89": [8.23, 12.45, 3.33], "O90": [9.57, 5.42, 0.74], "O91": [2.79, 8.46, 2.81], "O92": [9.47, 1.61, 9.86], "O93": [2.41, 12.83, 11.41], "O94": [6.44, 10.93, 5.06], "O95": [6.06, 4.38, 6.74], "O96": [6.32, 7.57, 7.95], "O97": [8.83, 6.16, 9.56], "O98": [11.71, 8.67, 2.54], "O99": [3.4, 3.55, 11.76], "O100": [4.47, 8.76, 0.38], "O101": [9.95, 9.49, 10.46], "O102": [0.57, 10.22, 11.31], "O103": [11.13, 7.52, 11.95], "O104": [4.73, -1.43, 11.38], "O105": [9.4, 1.2, 6.42], "Pt106": [7.5, 7.42, 3.44]}}, "gap_in_hse06_ev": 4.92, "gap_in_r2scan_ev": 3.86, "levels": [{"charges": "+4/+3", "above_valence_edge_in_hse06_ev": 1.77, "below_conduction_edge_in_hse06_ev": 3.15, "above_valence_edge_in_r2scan_ev": 0.9}, {"charges": "+3/+2", "above_valence_edge_in_hse06_ev": 0.96, "below_conduction_edge_in_hse06_ev": 3.97, "above_valence_edge_in_r2scan_ev": 0.39}, {"charges": "+2/+1", "above_valence_edge_in_hse06_ev": 3.04, "below_conduction_edge_in_hse06_ev": 1.88, "above_valence_edge_in_r2scan_ev": 2.23}, {"charges": "+1/0", "above_valence_edge_in_hse06_ev": 1.77, "below_conduction_edge_in_hse06_ev": 3.15, "above_valence_edge_in_r2scan_ev": 1.09}, {"charges": "0/−1", "above_valence_edge_in_hse06_ev": 3.99, "below_conduction_edge_in_hse06_ev": 0.93, "above_valence_edge_in_r2scan_ev": 2.97}, {"charges": "+4/+2", "above_valence_edge_in_hse06_ev": 1.36, "below_conduction_edge_in_hse06_ev": 3.56, "above_valence_edge_in_r2scan_ev": 0.65}, {"charges": "+2/0", "above_valence_edge_in_hse06_ev": 2.41, "below_conduction_edge_in_hse06_ev": 2.52, "above_valence_edge_in_r2scan_ev": 1.66}], "vertical_levels": [{"from_charge": "+4", "to_charge": "+3", "above_valence_edge_in_hse06_ev": 4.14, "below_conduction_edge_in_hse06_ev": 0.78}, {"from_charge": "+3", "to_charge": "+4", "above_valence_edge_in_hse06_ev": -0.57, "below_conduction_edge_in_hse06_ev": 5.5, "notes_on_hse06": ["Here it lies within the valence band."]}, {"from_charge": "+3", "to_charge": "+2", "above_valence_edge_in_hse06_ev": 1.92, "below_conduction_edge_in_hse06_ev": 3.0}, {"from_charge": "+2", "to_charge": "+3", "above_valence_edge_in_hse06_ev": 0.08, "below_conduction_edge_in_hse06_ev": 4.84}, {"from_charge": "+1", "to_charge": "+2", "above_valence_edge_in_hse06_ev": -0.06, "below_conduction_edge_in_hse06_ev": 4.98, "notes_on_hse06": ["Here it lies within the valence band."]}, {"from_charge": "+1", "to_charge": "0", "above_valence_edge_in_hse06_ev": 2.79, "below_conduction_edge_in_hse06_ev": 2.13}, {"from_charge": "0", "to_charge": "+1", "above_valence_edge_in_hse06_ev": 0.77, "below_conduction_edge_in_hse06_ev": 4.15}, {"from_charge": "−1", "to_charge": "0", "above_valence_edge_in_hse06_ev": 1.57, "below_conduction_edge_in_hse06_ev": 3.35}], "u_by_charge_in_hse06_ev": {"+3": -0.81, "+2": 2.09, "+1": -1.27, "0": 2.22}, "states_in_hse06": [{"charge": "+4", "unpaired_electrons": 0, "carriers": "on or beside the defect", "lowest_of_the_charges_tried_at_fermi_levels": "below 1.36 eV", "formation_energy_in_r2scan_ev": -3.42, "correction_included_in_hse06_ev": 1.75, "bonds_of_the_added_Pt": "O at 2.02, O at 2.03, O at 2.03, O at 2.04, O at 2.08, O at 2.08 Å", "other_minima": [{"uncorrected_energy_over_this_in_hse06_ev": 0.43, "unpaired_electrons": 0}], "unpaired_electrons_tried_in_either_method": [0, 2, 4], "starts": {"HSE06": 2, "r²SCAN": 18}, "largest_force_ev_per_angstrom": 0.022, "relaxed_positions_of_atoms_that_moved_over_0.15_angstrom": {"La1": [8.22, 12.9, 7.47], "La2": [5.76, -0.19, 10.65], "La3": [2.44, 11.06, 9.83], "La4": [4.1, 10.17, 3.74], "La5": [5.65, 3.4, 11.65], "La6": [10.63, 12.0, 10.14], "La7": [8.1, 4.62, 2.36], "La10": [10.09, 7.43, 5.53], "La11": [8.47, 9.29, 8.86], "La12": [3.58, 0.4, 1.44], "La13": [8.71, 6.74, 11.61], "La14": [5.87, 7.21, 5.87], "La16": [4.52, 2.29, 7.89], "La17": [1.82, 6.81, 4.08], "La18": [11.31, 1.8, 7.87], "La19": [7.88, 3.53, 5.7], "La20": [10.37, 10.08, 0.73], "La22": [5.92, 0.74, 4.51], "La23": [10.2, 1.01, 4.29], "La24": [6.38, 10.0, 0.75], "La25": [6.73, 5.23, 8.77], "La26": [5.09, 11.03, 7.02], "La27": [12.57, 10.45, 3.62], "La28": [10.01, 3.16, 11.27], "La29": [4.72, 6.96, 1.85], "La31": [8.39, 10.37, 4.09], "La32": [2.61, 8.29, 7.21], "La33": [11.96, 1.07, 1.33], "La34": [1.94, 3.82, 1.69], "La35": [11.35, 6.6, 1.49], "La39": [5.07, 8.27, 10.07], "La40": [-0.34, 10.36, 6.57], "La41": [4.58, 4.12, 4.42], "O43": [6.71, 15.41, 3.43], "O44": [10.09, 0.91, 12.43], "O45": [6.09, 2.86, 9.55], "O46": [7.76, 11.45, 11.84], "O47": [12.53, 5.41, 3.15], "O48": [3.93, 9.71, 8.52], "O49": [10.44, 9.76, 4.96], "O50": [7.89, 8.19, 4.95], "O51": [3.89, -0.22, 5.47], "O52": [5.13, 5.77, 10.38], "O53": [11.07, 11.73, 2.35], "O54": [4.43, 9.08, 5.82], "O56": [7.6, 3.36, 0.43], "O57": [1.33, 8.94, 5.36], "O58": [8.46, 9.09, 1.97], "O59": [9.37, 3.23, 3.8], "O60": [9.51, 5.13, 6.42], "O62": [6.43, 1.81, 6.58], "O63": [0.43, 0.28, 9.35], "O64": [3.27, 6.21, 5.84], "O65": [11.98, 0.0, 5.72], "O67": [7.05, 6.69, 1.28], "O68": [6.96, 11.11, 8.54], "O69": [5.61, 1.25, 12.5], "O71": [11.65, 3.56, 9.35], "O72": [9.38, 6.52, 3.29], "O73": [10.29, 7.93, 7.95], "O75": [6.49, 6.01, 3.8], "O76": [5.24, -0.82, 2.67], "O77": [9.84, 11.26, 7.97], "O78": [3.26, 2.26, 3.01], "O80": [2.34, 11.6, 2.68], "O82": [1.03, 6.2, 8.63], "O83": [12.15, 6.13, 5.88], "O84": [5.92, 8.67, 2.99], "O86": [7.31, 8.52, 10.84], "O87": [1.81, 6.18, 12.5], "O88": [3.96, 0.29, 9.02], "O89": [8.3, 12.62, 3.2], "O90": [9.62, 5.3, 0.61], "O92": [9.46, 1.46, 9.44], "O93": [2.34, 12.84, 11.63], "O94": [7.05, 11.44, 5.59], "O95": [6.05, 4.85, 6.59], "O96": [6.5, 7.49, 8.11], "O97": [8.9, 5.26, 9.81], "O98": [11.96, 8.87, 2.05], "O100": [4.46, 8.56, 0.3], "O101": [10.09, 9.77, 10.43], "O102": [0.65, 10.11, 11.4], "O103": [10.86, 7.56, 11.81], "O104": [4.39, -1.59, 11.71], "O105": [9.42, 1.75, 6.39], "Pt106": [7.59, 7.54, 3.05]}}, {"charge": "+3", "unpaired_electrons": 1, "carriers": "on or beside the defect", "formation_energy_in_r2scan_ev": -2.51, "correction_included_in_hse06_ev": 1.21, "bonds_of_the_added_Pt": "O at 1.94, O at 1.96, O at 2.00, O at 2.00, La at 3.57 Å", "atoms_with_most_spin": [{"atom": "Pt106", "spin": 0.52}, {"atom": "O72", "spin": 0.23, "from_the_added_atom_angstrom": 1.9, "bonds": "Pt at 1.94, La at 2.65, La at 2.66, La at 2.69 Å"}, {"atom": "O58", "spin": 0.12, "from_the_added_atom_angstrom": 2.0, "bonds": "Pt at 1.96, La at 2.44, La at 2.60, La at 2.62 Å"}], "other_minima": [{"uncorrected_energy_over_this_in_hse06_ev": 0.2, "unpaired_electrons": 1}], "unpaired_electrons_tried_in_either_method": [1, 3], "starts": {"HSE06": 2, "r²SCAN": 17}, "largest_force_ev_per_angstrom": 0.031, "relaxed_positions_of_atoms_that_moved_over_0.15_angstrom": {"La1": [8.21, 12.95, 7.5], "La2": [5.79, -0.16, 10.67], "La3": [2.43, 11.01, 9.84], "La4": [4.09, 10.21, 3.74], "La5": [5.74, 3.44, 11.73], "La6": [10.65, 11.96, 10.09], "La7": [7.98, 4.59, 2.31], "La10": [10.13, 7.53, 5.65], "La11": [8.44, 9.23, 8.7], "La12": [3.61, 0.46, 1.45], "La13": [8.5, 6.6, 11.65], "La14": [6.14, 7.4, 5.89], "La16": [4.49, 2.27, 7.93], "La17": [1.81, 6.84, 4.07], "La18": [11.33, 1.79, 7.86], "La19": [7.9, 3.57, 5.7], "La20": [10.34, 10.09, 0.66], "La22": [5.91, 0.81, 4.52], "La23": [10.21, 1.02, 4.31], "La24": [6.34, 10.05, 0.74], "La25": [6.65, 5.21, 8.73], "La26": [5.1, 11.05, 7.04], "La27": [12.57, 10.43, 3.57], "La28": [10.04, 3.08, 11.33], "La29": [4.86, 6.92, 1.9], "La31": [8.36, 10.36, 4.3], "La32": [2.66, 8.27, 7.19], "La33": [12.01, 1.03, 1.35], "La34": [1.96, 3.88, 1.68], "La35": [11.32, 6.61, 1.42], "La36": [10.68, 5.5, 8.39], "La39": [5.08, 8.25, 10.08], "La40": [-0.25, 10.43, 6.56], "La42": [2.05, 8.79, 0.44], "O43": [6.68, 15.53, 3.48], "O44": [10.18, 0.8, 12.42], "O45": [6.08, 2.9, 9.54], "O46": [7.81, 11.42, 11.82], "O47": [12.5, 5.46, 3.13], "O48": [3.94, 9.71, 8.52], "O49": [10.55, 9.83, 4.92], "O50": [8.1, 8.61, 5.98], "O51": [3.89, -0.19, 5.49], "O52": [4.99, 5.84, 10.14], "O53": [11.09, 11.75, 2.33], "O54": [4.49, 9.1, 5.8], "O56": [7.77, 3.15, 0.46], "O57": [1.38, 8.98, 5.38], "O58": [8.49, 9.2, 1.98], "O59": [9.34, 3.25, 3.8], "O60": [9.51, 5.2, 6.4], "O62": [6.42, 1.9, 6.6], "O63": [0.47, 0.24, 9.29], "O65": [12.01, 0.08, 5.74], "O66": [0.15, 1.99, 3.16], "O67": [6.45, 5.71, 0.72], "O68": [6.97, 11.14, 8.55], "O69": [5.68, 1.24, 12.56], "O70": [12.45, 3.12, 6.28], "O71": [11.65, 3.53, 9.37], "O72": [9.36, 6.66, 3.28], "O73": [10.38, 7.87, 8.02], "O75": [6.61, 6.21, 3.72], "O76": [5.23, -0.77, 2.69], "O77": [9.85, 11.3, 7.85], "O78": [3.21, 2.28, 2.98], "O80": [2.32, 11.67, 2.69], "O82": [0.98, 6.14, 8.68], "O83": [12.16, 6.14, 5.88], "O84": [6.06, 8.75, 3.01], "O85": [3.4, 5.4, 2.9], "O86": [7.32, 8.48, 10.9], "O87": [1.75, 6.16, 12.47], "O88": [3.97, 0.28, 9.04], "O89": [8.31, 12.6, 3.3], "O90": [9.56, 5.28, 0.64], "O92": [9.47, 1.47, 9.46], "O93": [2.37, 12.8, 11.6], "O94": [7.01, 11.57, 5.64], "O95": [6.11, 5.0, 6.47], "O96": [6.49, 7.51, 8.2], "O97": [8.83, 5.26, 9.81], "O98": [11.93, 8.87, 1.97], "O100": [4.49, 8.51, 0.34], "O101": [10.1, 9.78, 10.32], "O102": [0.65, 10.1, 11.39], "O103": [10.69, 7.55, 11.79], "O104": [4.48, -1.59, 11.75], "O105": [9.43, 1.78, 6.41], "Pt106": [7.75, 7.67, 2.97]}}, {"charge": "+2", "unpaired_electrons": 0, "carriers": "on or beside the defect", "lowest_of_the_charges_tried_at_fermi_levels": "above 1.36 eV and below 2.41 eV", "formation_energy_in_r2scan_ev": -2.12, "correction_included_in_hse06_ev": 0.67, "bonds_of_the_added_Pt": "O at 2.03, O at 2.04, O at 2.05, O at 2.07, La at 3.55 Å", "other_minima": [{"uncorrected_energy_over_this_in_hse06_ev": 0.48, "unpaired_electrons": 0}, {"uncorrected_energy_over_this_in_hse06_ev": 1.42, "unpaired_electrons": 0}], "unpaired_electrons_tried_in_either_method": [0, 2], "starts": {"HSE06": 3, "r²SCAN": 15}, "largest_force_ev_per_angstrom": 0.045, "relaxed_positions_of_atoms_that_moved_over_0.15_angstrom": {"La1": [8.21, 12.92, 7.49], "La2": [5.8, -0.17, 10.68], "La3": [2.42, 11.01, 9.86], "La4": [4.1, 10.2, 3.74], "La5": [5.76, 3.44, 11.74], "La6": [10.65, 11.95, 10.1], "La7": [8.01, 4.64, 2.34], "La10": [10.08, 7.47, 5.55], "La11": [8.45, 9.21, 8.67], "La12": [3.61, 0.45, 1.45], "La13": [8.51, 6.62, 11.68], "La14": [6.15, 7.39, 5.87], "La16": [4.52, 2.29, 7.94], "La17": [1.81, 6.83, 4.08], "La18": [11.33, 1.78, 7.86], "La19": [7.9, 3.55, 5.71], "La20": [10.32, 10.09, 0.69], "La22": [5.91, 0.78, 4.52], "La23": [10.21, 0.99, 4.32], "La24": [6.38, 10.04, 0.78], "La25": [6.66, 5.23, 8.74], "La26": [5.1, 11.05, 7.04], "La27": [12.59, 10.43, 3.58], "La28": [10.05, 3.08, 11.33], "La31": [8.35, 10.31, 4.26], "La32": [2.66, 8.26, 7.22], "La33": [12.01, 1.03, 1.35], "La34": [1.97, 3.9, 1.66], "La35": [11.27, 6.63, 1.48], "La36": [10.69, 5.53, 8.37], "La39": [5.08, 8.27, 10.1], "La40": [-0.28, 10.36, 6.56], "La42": [2.05, 8.77, 0.45], "O43": [6.67, 15.48, 3.49], "O44": [10.18, 0.8, 12.42], "O45": [6.1, 2.92, 9.55], "O46": [7.81, 11.43, 11.84], "O47": [12.51, 5.44, 3.13], "O48": [3.93, 9.71, 8.53], "O49": [10.54, 9.8, 4.89], "O50": [8.1, 8.59, 6.01], "O51": [3.88, -0.2, 5.49], "O53": [11.11, 11.75, 2.34], "O54": [4.49, 9.08, 5.82], "O56": [7.78, 3.16, 0.46], "O57": [1.38, 8.96, 5.39], "O58": [8.53, 9.22, 1.97], "O59": [9.33, 3.21, 3.8], "O60": [9.49, 5.17, 6.42], "O62": [6.43, 1.87, 6.6], "O63": [0.48, 0.25, 9.31], "O65": [12.01, 0.04, 5.75], "O66": [0.14, 1.97, 3.17], "O67": [6.45, 5.71, 0.72], "O68": [6.98, 11.12, 8.56], "O69": [5.68, 1.24, 12.56], "O70": [12.45, 3.09, 6.27], "O71": [11.66, 3.54, 9.35], "O72": [9.44, 6.58, 3.29], "O73": [10.4, 7.89, 8.01], "O75": [6.58, 6.14, 3.77], "O76": [5.24, -0.76, 2.69], "O77": [9.85, 11.29, 7.86], "O78": [3.2, 2.28, 2.96], "O79": [2.63, 7.96, 10.32], "O80": [2.33, 11.68, 2.69], "O82": [1.01, 6.16, 8.66], "O83": [12.15, 6.12, 5.88], "O84": [6.03, 8.79, 3.04], "O85": [3.41, 5.4, 2.9], "O86": [7.32, 8.49, 10.9], "O87": [1.75, 6.15, 12.48], "O88": [4.0, 0.3, 9.04], "O89": [8.32, 12.58, 3.3], "O90": [9.57, 5.28, 0.63], "O92": [9.47, 1.46, 9.46], "O93": [2.38, 12.81, 11.6], "O94": [7.01, 11.54, 5.63], "O95": [6.09, 4.97, 6.51], "O96": [6.48, 7.52, 8.2], "O97": [8.84, 5.3, 9.81], "O98": [11.95, 8.89, 1.98], "O100": [4.5, 8.51, 0.36], "O101": [10.1, 9.78, 10.32], "O102": [0.67, 10.1, 11.37], "O103": [10.7, 7.55, 11.8], "O104": [4.46, -1.59, 11.74], "O105": [9.43, 1.77, 6.41], "Pt106": [7.71, 7.65, 2.98]}}, {"charge": "+1", "unpaired_electrons": 1, "carriers": "on or beside the defect", "formation_energy_in_r2scan_ev": 0.11, "correction_included_in_hse06_ev": 0.33, "bonds_of_the_added_Pt": "O at 1.89, O at 1.96, La at 2.97, La at 3.45 Å", "atoms_with_most_spin": [{"atom": "Pt106", "spin": 0.61}, {"atom": "O72", "spin": 0.24, "from_the_added_atom_angstrom": 1.9, "bonds": "Pt at 1.89, La at 2.44, La at 2.61, La at 2.89 Å"}, {"atom": "O75", "spin": 0.16, "from_the_added_atom_angstrom": 2.0, "bonds": "Pt at 1.96, La at 2.49, La at 2.52, La at 2.63, La at 3.15 Å"}], "other_minima": [{"uncorrected_energy_over_this_in_hse06_ev": 0.11, "unpaired_electrons": 1}], "unpaired_electrons_tried_in_either_method": [1, 3], "starts": {"HSE06": 3, "r²SCAN": 15}, "largest_force_ev_per_angstrom": 0.014, "relaxed_positions_of_atoms_that_moved_over_0.15_angstrom": {"La1": [8.27, 11.68, 6.45], "La3": [2.5, 10.98, 9.79], "La5": [5.76, 3.42, 11.78], "La6": [10.4, 12.1, 10.14], "La7": [7.86, 4.29, 2.48], "La10": [10.55, 8.24, 5.9], "La11": [8.53, 9.25, 8.95], "La13": [8.55, 6.57, 11.91], "La14": [6.33, 8.21, 5.98], "La15": [1.89, 1.51, 4.69], "La20": [10.62, 10.13, 0.67], "La25": [6.79, 5.22, 8.81], "La26": [4.77, 11.26, 6.83], "La30": [11.1, 4.4, 4.78], "La31": [8.15, 10.22, 3.54], "La33": [12.12, 1.12, 1.38], "La34": [2.06, 3.97, 1.66], "La35": [11.42, 6.63, 1.59], "La36": [10.67, 5.6, 8.5], "La37": [7.68, 0.74, 1.18], "La39": [5.06, 8.26, 9.96], "La40": [-0.07, 10.99, 6.76], "La41": [4.72, 4.65, 4.88], "O43": [6.53, 15.55, 3.68], "O45": [6.08, 2.87, 9.63], "O46": [8.0, 11.67, 11.04], "O47": [12.62, 5.39, 3.29], "O48": [3.92, 9.68, 8.35], "O49": [10.32, 10.62, 4.95], "O50": [8.37, 9.08, 6.33], "O51": [3.66, -0.12, 5.14], "O52": [5.06, 5.83, 10.16], "O53": [11.32, 11.78, 2.31], "O56": [7.79, 2.99, 0.66], "O58": [8.45, 10.54, 1.35], "O59": [9.23, 3.18, 4.09], "O60": [9.54, 4.16, 7.1], "O62": [6.27, 1.07, 6.6], "O63": [0.23, 0.23, 8.93], "O64": [3.02, 6.17, 5.91], "O65": [12.37, 0.04, 5.47], "O66": [0.03, 2.02, 3.19], "O67": [6.52, 5.63, 0.92], "O69": [5.74, 1.15, 12.29], "O70": [12.39, 3.14, 6.28], "O72": [10.15, 6.97, 3.85], "O73": [10.35, 7.89, 8.27], "O75": [6.37, 6.43, 4.23], "O76": [5.42, -0.54, 2.36], "O77": [9.89, 11.17, 8.02], "O78": [3.0, 2.05, 2.63], "O79": [2.73, 7.97, 10.32], "O80": [2.51, 11.11, 2.02], "O81": [3.35, 3.08, 5.9], "O82": [1.09, 6.24, 8.71], "O83": [11.78, 6.11, 6.26], "O84": [6.23, 9.04, 2.6], "O85": [3.54, 5.43, 2.97], "O86": [7.37, 8.34, 10.85], "O87": [1.82, 6.09, 12.56], "O89": [8.18, 12.62, 3.52], "O90": [9.54, 5.28, 1.06], "O91": [3.05, 8.36, 2.81], "O92": [9.52, 1.77, 9.8], "O94": [6.4, 10.76, 5.01], "O95": [6.03, 4.24, 6.89], "O96": [6.47, 7.45, 8.09], "O97": [8.86, 5.26, 10.12], "O98": [12.1, 8.85, 2.16], "O100": [4.56, 8.51, 0.28], "O101": [10.26, 9.8, 10.49], "O102": [0.9, 9.98, 11.37], "O103": [10.74, 7.49, 11.97], "O104": [4.59, -1.53, 11.38], "Pt106": [8.28, 6.8, 4.01]}}, {"charge": "0", "unpaired_electrons": 0, "carriers": "on or beside the defect", "lowest_of_the_charges_tried_at_fermi_levels": "above 2.41 eV and below 3.99 eV", "formation_energy_in_r2scan_ev": 1.2, "bonds_of_the_added_Pt": "O at 2.00, O at 2.07, La at 2.89, La at 3.42 Å", "other_minima": [{"uncorrected_energy_over_this_in_hse06_ev": 0.15, "unpaired_electrons": 0}], "unpaired_electrons_tried_in_either_method": [0, 2], "starts": {"HSE06": 3, "r²SCAN": 17}, "largest_force_ev_per_angstrom": 0.012, "relaxed_positions_of_atoms_that_moved_over_0.15_angstrom": {"La1": [8.27, 11.66, 6.42], "La3": [2.52, 10.96, 9.78], "La5": [5.75, 3.43, 11.78], "La6": [10.37, 12.11, 10.12], "La7": [7.85, 4.35, 2.51], "La10": [10.52, 8.18, 5.85], "La11": [8.53, 9.24, 8.92], "La13": [8.54, 6.57, 11.92], "La14": [6.35, 8.13, 5.91], "La15": [1.88, 1.51, 4.69], "La20": [10.61, 10.13, 0.66], "La25": [6.79, 5.19, 8.8], "La30": [11.04, 4.49, 4.78], "La31": [8.14, 10.16, 3.53], "La33": [12.12, 1.08, 1.36], "La34": [2.05, 3.94, 1.66], "La35": [11.38, 6.65, 1.66], "La36": [10.67, 5.59, 8.52], "La37": [7.67, 0.75, 1.2], "La39": [5.06, 8.22, 9.95], "La40": [-0.09, 10.96, 6.75], "La41": [4.72, 4.64, 4.86], "O43": [6.52, 15.53, 3.68], "O45": [6.06, 2.84, 9.63], "O46": [7.99, 11.68, 11.05], "O47": [12.64, 5.35, 3.3], "O48": [3.93, 9.65, 8.35], "O49": [10.33, 10.6, 4.95], "O50": [8.36, 9.08, 6.35], "O51": [3.65, -0.14, 5.15], "O52": [5.05, 5.8, 10.15], "O53": [11.3, 11.77, 2.3], "O56": [7.79, 3.0, 0.69], "O58": [8.44, 10.51, 1.34], "O59": [9.23, 3.16, 4.09], "O60": [9.5, 4.15, 7.13], "O62": [6.27, 1.06, 6.59], "O63": [0.22, 0.23, 8.92], "O64": [3.0, 6.16, 5.91], "O65": [12.36, 0.03, 5.48], "O66": [0.05, 1.97, 3.15], "O67": [6.51, 5.64, 0.9], "O70": [12.36, 3.14, 6.26], "O72": [10.3, 6.89, 3.89], "O73": [10.35, 7.88, 8.28], "O75": [6.28, 6.41, 4.19], "O76": [5.41, -0.53, 2.35], "O77": [9.88, 11.17, 8.01], "O78": [3.03, 2.05, 2.65], "O79": [2.72, 7.95, 10.32], "O80": [2.5, 11.12, 2.02], "O81": [3.33, 3.06, 5.9], "O82": [1.08, 6.21, 8.74], "O83": [11.78, 6.08, 6.32], "O84": [6.2, 9.07, 2.58], "O85": [3.53, 5.42, 2.95], "O86": [7.36, 8.34, 10.83], "O87": [1.8, 6.09, 12.57], "O88": [3.81, 0.36, 8.86], "O89": [8.18, 12.6, 3.51], "O90": [9.54, 5.28, 1.05], "O91": [3.04, 8.36, 2.8], "O92": [9.51, 1.78, 9.8], "O94": [6.39, 10.75, 4.99], "O95": [6.01, 4.21, 6.89], "O96": [6.47, 7.41, 8.07], "O97": [8.84, 5.25, 10.14], "O98": [12.11, 8.88, 2.13], "O100": [4.56, 8.51, 0.26], "O101": [10.26, 9.8, 10.47], "O102": [0.9, 9.97, 11.36], "O103": [10.73, 7.5, 11.98], "O104": [4.59, -1.52, 11.37], "Pt106": [8.31, 6.78, 4.01]}}, {"charge": "−1", "unpaired_electrons": 1, "carriers": "on or beside the defect", "lowest_of_the_charges_tried_at_fermi_levels": "above 3.99 eV", "formation_energy_in_r2scan_ev": 4.17, "correction_included_in_hse06_ev": -0.18, "bonds_of_the_added_Pt": "O at 2.08, La at 2.87, La at 3.03, La at 3.15, La at 3.20, La at 3.39 Å", "atoms_with_most_spin": [{"atom": "Pt106", "spin": 0.53}, {"atom": "O72", "spin": 0.13, "from_the_added_atom_angstrom": 2.1, "bonds": "Pt at 2.08, La at 2.46, La at 2.46, La at 2.85, La at 2.94 Å"}], "other_minima": [{"uncorrected_energy_over_this_in_hse06_ev": 0.19, "unpaired_electrons": 1, "carriers": "some trapped elsewhere in the film"}], "unpaired_electrons_tried_in_either_method": [1], "starts": {"HSE06": 2, "r²SCAN": 14}, "largest_force_ev_per_angstrom": 0.047, "relaxed_positions_of_atoms_that_moved_over_0.15_angstrom": {"La7": [7.96, 4.64, 2.64], "La10": [10.45, 8.01, 5.66], "La11": [8.46, 9.12, 8.79], "La13": [8.62, 6.61, 11.85], "La14": [6.3, 8.06, 5.72], "La22": [5.6, 0.93, 4.32], "La29": [5.11, 7.1, 2.05], "La30": [11.1, 4.37, 4.76], "La31": [8.11, 10.33, 3.53], "La34": [2.11, 3.92, 1.67], "La36": [10.68, 5.56, 8.48], "La37": [7.64, 0.88, 1.29], "La40": [-0.24, 10.86, 6.68], "La41": [4.73, 4.63, 4.81], "O43": [6.58, 15.57, 3.68], "O45": [6.07, 2.94, 9.67], "O46": [7.97, 11.79, 11.08], "O47": [12.66, 5.35, 3.27], "O49": [10.25, 10.68, 4.98], "O50": [8.34, 8.93, 6.16], "O56": [7.77, 3.13, 0.83], "O58": [8.43, 10.85, 1.34], "O59": [9.24, 3.16, 4.08], "O63": [0.26, 0.15, 9.0], "O64": [3.0, 6.16, 5.87], "O65": [12.35, -0.02, 5.49], "O67": [6.57, 5.73, 0.87], "O72": [9.84, 6.32, 3.98], "O73": [10.32, 7.85, 8.11], "O75": [6.2, 6.33, 4.13], "O76": [5.41, -0.48, 2.39], "O78": [3.13, 2.05, 2.72], "O83": [11.79, 6.06, 6.23], "O84": [6.14, 9.14, 2.66], "O86": [7.32, 8.35, 10.79], "O88": [3.8, 0.41, 8.87], "O89": [8.14, 12.75, 3.63], "O90": [9.59, 5.25, 0.96], "O91": [3.04, 8.41, 2.79], "O94": [6.35, 10.8, 5.04], "O95": [6.05, 4.23, 6.87], "O97": [8.81, 5.33, 9.99], "O98": [12.16, 8.76, 2.18], "O100": [4.54, 8.6, 0.26], "O101": [10.09, 9.66, 10.53], "O102": [0.73, 10.01, 11.35], "O103": [10.94, 7.33, 11.78], "Pt106": [8.92, 7.7, 2.72]}}]}